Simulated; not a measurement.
{"formula": "Sc2Ge2O7", "space_group": "C2/m", "property": "band gap", "method": {"name": "HSE06, without phonons or spin–orbit coupling, but for the values that name the coupling", "program": "dft"}, "notes": ["HSE06's band edges were sought on its k-mesh, at points where the ground state's bands lie at or near their edges, and where its own levels pointed to a narrower gap. So a place that symmetry doesn't fix is usually taken from those bands, and is only rough.", "Coordinates of k are in the reciprocal axes of the conventional cell."], "values": {"band_gap_eV": 6.33, "gap_type": "indirect, but nearly direct", "valence_top_at": "near k = (0.2, 0, 0.14)", "conduction_bottom_at": "Γ", "least_direct_gap_eV": 6.36, "least_direct_gap_at": "Γ", "band_gap_with_spin_orbit_eV": 6.33}, "structure": {"cell": {"a": 6.567, "b": 8.7, "c": 4.921, "beta": 102.69}, "sites": [["Sc", "4g", 0, 0.3094, 0], ["Ge", "4i", 0.2368, 0, 0.4037], ["O", "2c", 0, 0, 0.5], ["O", "4i", 0.4128, 0, 0.7295], ["O", "8j", 0.2382, 0.1669, 0.2045]], "relaxed_in": "r²SCAN", "starting_structure": "a calculated one from the Open Quantum Materials Database"}, "ground_state": {"method": "r²SCAN", "program": "dft", "energy_above_hull_meV_per_atom": 10, "band_gap_eV": 5.07, "magnetic_order": "none"}, "notes_on_the_results": {"notes": ["At their nearest, the two edges' k-points lie 0.30 Å⁻¹ apart.", "Spin–orbit coupling doesn't change the gap in r²SCAN on this structure, and so is taken not to change HSE06's.", "The remaining notes are on the crystal's structure and ground state.", "The crystal lies 10 meV per atom above another structure of this formula, one from the Materials Project in space group Fd-3m."], "on_the_method": {"known_error": "In our tests on 19 crystals other than halides to which it gave over 6 eV, HSE06 missed the measured gap, mostly an edge of absorption, by 0.65 eV on average, and was usually too narrow."}}, "run_times": {"this_property": ["HSE06 single point with band energies (11 atoms, 48 k-points, bands at 2 k-points): 42 s on 16 vCPUs (Intel Xeon).", "r²SCAN+SOC single point with band energies (11 atoms, 80 k-points, with a search for the band edges): 1.8 min on 16 vCPUs (Intel Xeon).", "Together these used 40 vCPU-minutes.", "Of these, the runs added for a study of the band edges with spin–orbit coupling used 29 vCPU-minutes."]}}